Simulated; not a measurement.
{"formula": "BaSnGe", "space_group": "P3m1", "property": "electric field gradients and quadrupole couplings", "method": {"name": "r²SCAN", "program": "dft", "known_error": "In our tests on 74 crystals, 83 quadrupole couplings of various elements lay typically 10% from the measured ones, and within 25% four times in five, though small ones can be far off."}, "notes": ["The gradients are for atoms at rest. Vzz is the tensor's principal value of largest size. A coupling is the size of eQVzz/h, for the isotope's tabulated quadrupole moment Q (Stone, IAEA, INDC(NDS)-0833, 2021).", "Spin–orbit coupling is left out, which can move the gradients at and beside Sn. In our tests it moved some heavy elements' by next to nothing, and Bi's in Bi₂Se₃ by over half."], "caution": "The crystal's structure or ground state is in some doubt; see the notes after the results.", "structure": {"cell": {"a": 4.467, "c": 5.551}, "sites": [["Ba", "1a", 0, 0, 0], ["Sn", "1b", "1/3", "2/3", 0.4406], ["Ge", "1c", "2/3", "1/3", 0.6339]], "relaxed_in": "r²SCAN", "starting_structure": "a calculated one from the Alexandria database"}, "values": {"sites": {"Ba": {"Vzz_1e21_V_per_m2": 2.45, "asymmetry": 0.0, "Vzz_axis": "along c", "isotope": "137Ba", "quadrupole_coupling_size_MHz": 14.0, "highest_NQR_line_MHz": 6.98}, "Sn": {"Vzz_1e21_V_per_m2": -12.7, "asymmetry": 0.0}, "Ge": {"Vzz_1e21_V_per_m2": -4.5, "asymmetry": 0.0, "isotope": "73Ge", "quadrupole_coupling_size_MHz": 21.3, "highest_NQR_line_MHz": 3.55}}}, "ground_state": {"method": "r²SCAN", "program": "dft", "energy_above_hull_meV_per_atom": 11, "magnetic_order": "none"}, "notes_on_the_results": {"notes": ["The remaining notes are on the crystal's structure and ground state.", "In r²SCAN, a gap as narrow as this crystal's is often half the real one, or less."]}, "run_times": {"this_property": ["r²SCAN single point with electric field gradients (3 atoms, 525 k-points): 8 s on 4 vCPUs (AMD EPYC)."]}}